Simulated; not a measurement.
{"formula": "DyPS4", "space_group": "I4_1/acd", "property": "surface energy and band edges", "of": {"face": "(2 1 3)", "termination": "S (out of PS), with 2 S at 0.19 Å, S at 0.48 Å, 2 S at 0.95 Å, 2 Dy at 1.25 Å, P (out of PS) at 1.58 Å and P3S3 at 1.95 Å beneath it as cut"}, "method": {"name": "r²SCAN on a slab, with HSE06 for the band edges that are marked so", "program": "our DFT code", "known_error": "In our tests on ten faces, ionisation energies were on average 0.4 eV off in HSE06 and 0.8 in r²SCAN, and up to 1.1 and 1.7 too low (MgO), and seven faces' affinities 0.3 and 0.4 eV off on average, and up to 0.9 and 1.2; the surface energy is untested."}, "notes": ["The band edges are the crystal's own, and leave out the face's states in the gap.", "The cut isn't flat, but goes round some atoms.", "The cut breaks 8.4 Dy–S (2.81 to 3.00 Å) bonds per nm², for the two new faces together.", "The band edges leave out the 4f levels of Dy, which may really lie in the gap and set the ionisation energy or the affinity.", "The slab is bare and stoichiometric. A learned potential (PET-OMat) chose its cut and starting positions, from which r²SCAN relaxed it, with its middle held. A reconstruction may have been missed.", "The remaining notes are on the crystal's structure and ground state.", "Dy is calculated as trivalent, with its 4f electrons held in the core, so their moment and levels are left out. Its PAW file is pslibrary's, regenerated with an added f projector that was set by agreement with VASP.", "The gap in r²SCAN is usually too narrow, but the 4f levels that are left out, above all Pr's and Tb's, can really lie inside a wide gap, and make the real one narrower still."], "values": {"surface_energy_J_per_m2": 0.28, "ionisation_energy_eV": 6.73, "electron_affinity_eV": 4.16, "ionisation_energy_hse06_eV": 7.15, "electron_affinity_hse06_eV": 3.94, "gap_at_face_eV": 2.4, "filled_surface_states_above_valence_top_eV": 0.17, "tensile_surface_stress_averaged_over_directions_N_per_m": 0.0, "outer_atoms_move_out_from_slab_middle_A": {"S": -0.41}}, "structure": {"origin_choice": 2, "cell": {"a": 10.723, "c": 19.05}, "sites": [["Dy", "8a", 0, 0.25, 0.375], ["Dy", "8b", 0, 0.25, 0.125], ["P", "16e", 0.0376, 0, 0.25], ["S", "32g", 0.0661, 0.0042, 0.8394], ["S", "32g", 0.0878, 0.1134, 0.0033]], "relaxed_in": "r²SCAN", "starting_structure": "a measured one from the Crystallography Open Database", "slab": {"atoms": 240, "thickness_A": 19.1, "surface_cell": {"a": 12.17, "b": 23.98, "gamma": 78.6}}}, "ground_state": {"method": "r²SCAN", "program": "our DFT code", "energy_above_hull_meV_per_atom": 0, "magnetic_order_without_4f_moments": "none"}, "run_times": {"this_property": ["The learned potential PET-OMat, first guess at the structure, which DFT may not use (48 atoms): 8 s on 4 vCPUs (AMD EPYC).", "The learned potential PET-OMat, screening and relaxations of candidate slabs, 5 runs: from 10 s (at most 128 atoms) to 10 min (at most 200 atoms, 6 faces) on 16 vCPUs, summing to 21 min.", "Our DFT code, r²SCAN relaxation in a fixed cell, 6 runs (cell with vacuum): from 2.0 min (96 atoms, 4 k-points, 6 steps) to 6.1 min (240 atoms, 2 k-points, 6 steps) on 16 vCPUs (Intel Xeon), summing to 22 min.", "Our DFT code, r²SCAN single point, 12 runs: from 19 s (96 atoms, 1 k-point, cell with vacuum) to 3.3 min (144 atoms, 4 k-points, cell with vacuum) on 16 vCPUs (Intel Xeon), summing to 16 min.", "Our DFT code, r²SCAN single point (48 atoms, 12 k-points): 44 s on 4 vCPUs (Intel Xeon).", "Our DFT code, r²SCAN single point with band energies, 4 runs: from 14 s (48 atoms, 16 k-points, bands at 1 k-point) to 10 min (240 atoms, 2 k-points, bands at 10 k-points, cell with vacuum) on 16 vCPUs (Intel Xeon), summing to 24 min.", "Our DFT code, r²SCAN single point with band energies (48 atoms, 2×2×2 k-mesh, bands at 1 k-point): 30 s on 4 vCPUs (Intel Xeon).", "Our DFT code, HSE06 single point with band energies (48 atoms, 2×2×2 k-mesh, bands at 2 k-points): 3.9 min on 32 vCPUs (Intel Xeon).", "Our DFT code, HSE06 single point, 2 runs (cell with vacuum): 46 min (144 atoms, 1 k-point) and 1.9 h (96 atoms, 2 k-points) on 32 vCPUs (Intel Xeon).", "Our DFT code, HSE06 single point (96 atoms, 1 k-point, cell with vacuum): 12 min on 16 vCPUs (Intel Xeon).", "Together these used 112 vCPU-hours.", "These runs were for 3 cuts of its faces together."]}}